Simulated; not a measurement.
{"formula": "SrPtIn", "space_group": "P-62m", "property": "electric field gradients and quadrupole couplings", "method": {"name": "r²SCAN", "program": "dft", "known_error": "In our tests on 74 crystals, 83 quadrupole couplings of various elements lay typically 10% from the measured ones, and within 25% four times in five, though small ones can be far off."}, "notes": ["Spin–orbit coupling is left out, which can move the gradients at and beside Pt and In. In our tests it moved some heavy elements' by next to nothing, and Bi's in Bi₂Se₃ by over half."], "caution": "Some of these results are doubtful; see the notes after them.", "values": {"sites": null}, "structure": {"cell": {"a": 7.678, "c": 4.305}, "sites": [["Sr", "3f", 0.4126, 0, 0], ["Pt", "1a", 0, 0, 0], ["Pt", "2d", "1/3", "2/3", 0.5], ["In", "3g", 0.7532, 0, 0.5]], "relaxed_in": "r²SCAN", "starting_structure": "a calculated one from the Alexandria database"}, "ground_state": {"method": "r²SCAN", "program": "dft", "energy_above_hull_meV_per_atom": 28, "magnetic_order": "none"}, "notes_on_the_results": {"notes": ["The gradients are for atoms at rest. Vzz is the tensor's principal value of largest size, in 10²¹ V/m², and η its asymmetry. A site's number counts its element's sites in the structure's order. None is given as a value, since a gradient at Pt didn't settle.", "The gradient at Pt1 didn't settle, since its Vzz of about +1.58 changes by 0.78 on a coarser mesh of k-points.", "At Pt2, Vzz = +30.7 along c and η = 0.", "By Löwdin's projections, Pt2's d orbitals hold 9.19 electrons, and dxy + dx²−y² − (dxz + dyz)/2 − dz² is −0.05, with z along the axis of Vzz. These counts move charge from anions to cations, so they compare only between sites with like neighbours, and to about 0.03 electron. A positive imbalance makes Vzz more positive, but uneven p orbitals, which aren't counted, often outweigh it.", "Vzz at other sites: Sr −2.84, In +5.22.", "At another element's site that isn't called unsure, a coarser mesh of k-points may change the gradient by up to a quarter, or by 0.04 × 10²¹ V/m² where it is small.", "The remaining notes are on the crystal's structure and ground state.", "The crystal lies 28 meV per atom above another structure of this formula, one from the Materials Project in space group Pnma."]}, "run_times": {"this_property": ["r²SCAN single point with electric field gradients (9 atoms, 2,299 k-points, 800 eV cutoff): 67 s on 16 vCPUs (Intel Xeon).", "r²SCAN single point with electric field gradients (9 atoms, 1,215 k-points, 800 eV cutoff): 3.1 min on 4 vCPUs (Intel Xeon).", "r²SCAN single point (9 atoms, 539 k-points): 55 s on 4 vCPUs (Intel Xeon).", "Together these used 34 vCPU-minutes."]}}